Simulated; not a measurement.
{"formula": "CsAuThSe3", "space_group": "Cmcm", "property": "Mössbauer parameters", "of": {"nucleus": "197Au"}, "method": {"name": "r²SCAN+rVV10", "program": "dft", "known_error": "Those of linear gold(I) were 11 to 38% too small, and those of square-planar gold(III) up to 1.9 mm/s off, most of all where the measured one is near zero."}, "notes": ["Spin–orbit coupling is left out, which can move the gradients at and beside Au and Th. In our tests it moved some heavy elements' by next to nothing, and Bi's in Bi₂Se₃ by over half.", "The remaining notes are on the crystal's structure and ground state.", "The gap in r²SCAN+rVV10 is typically 20 to 30% too narrow, by our tests."], "values": {"sites": {"Au": {"isomer_shift_mm_per_s": null, "quadrupole_splitting_mm_per_s": -0.96, "Vzz_1e21_V_per_m2": -8.94, "asymmetry": 0.23, "Vzz_axis": "along c"}}}, "structure": {"cell": {"a": 4.277, "b": 15.745, "c": 10.93}, "sites": [["Cs", "4c", 0, 0.2533, 0.25], ["Au", "4c", 0, 0.5403, 0.25], ["Th", "4a", 0, 0, 0], ["Se", "4c", 0, 0.9356, 0.25], ["Se", "8f", 0, 0.3759, 0.546]], "relaxed_in": "r²SCAN+rVV10", "starting_structure": "a calculated one from the Open Quantum Materials Database"}, "ground_state": {"method": "r²SCAN+rVV10", "program": "dft", "energy_above_hull_meV_per_atom": 0, "magnetic_order": "none"}, "notes_on_the_results": {"notes": ["The parameters are for atoms at rest. Velocities are for the γ ray of 77.3 keV. The splitting has the sign of eQVzz, for the ground level's tabulated quadrupole moment Q of +547 mb (Stone, IAEA, INDC(NDS)-0833, 2021).", "At Au the isomer shift comes out as −1.02 mm/s.", "By Löwdin's projections in the DFT code, Au's d orbitals hold 9.70 electrons, and dxy + dx²−y² − (dxz + dyz)/2 − dz² is +0.06, with z along the axis of Vzz. These counts move charge from anions to cations, so they compare only between sites with like neighbours, and to about 0.03 electron. A positive imbalance makes Vzz more positive, but uneven p orbitals, which aren't counted, often outweigh it.", "The isomer shift is against a source in Pt, from the density at the nucleus by a straight line that is fitted to the measured shifts of 12 sites. It misses those by nearly a fifth of their range, so the shift isn't given as a value."]}, "run_times": {"this_property": ["r²SCAN+rVV10 single point with electric field gradients (12 atoms, 120 k-points): 36 s on 4 vCPUs (Intel Xeon).", "r²SCAN+rVV10 single point (12 atoms, 120 k-points): 39 s on 4 vCPUs (Intel Xeon).", "Together these used 5.0 vCPU-minutes."]}}